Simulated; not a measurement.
{"formula": "SrMg2InSn", "space_group": "I4mm", "property": "relaxed structure and formation energy", "method": {"name": "r²SCAN", "program": "dft", "known_error": "On alloys and other crystals with few anions or none in our tests, it missed measured formation enthalpies by 0.05 eV per atom and volumes by 1.5% on average. Its competing phases and elements may have used any of our builds. Put on one zero, their energies agreed within 0.13 meV per atom in nine of ten, but about one magnetic run in fifty ended in another state."}, "notes": ["A learned potential took the relaxation's first steps, and DFT finished it. No distortion of lower symmetry was looked for, except any that an order of spins or orbitals brings, so the crystal may be unstable against one.", "The values with spin–orbit coupling rest on a further run, with no atom moved. All the others leave it out.", "The hull is built from a list of measured and predicted phases of these elements, in the same method. Most of those were relaxed by a learned potential and then loosely by DFT, which in a few left the potential's cell as it was.", "The states at the Fermi level are averaged over about 0.1 eV.", "Our list of phases has no other structure of this formula, so none was compared.", "r²SCAN puts grey tin, the reference for Sn, about 0.1 eV per atom too far below white tin, the metal (against the real difference in Mehl et al., arXiv:2010.07168). So a metal's formation energy can be about 0.1 eV too high for each Sn atom, as our fit to measured intermetallics also finds, with a wide scatter. That changes its energy above the hull only where elemental Sn is a competing phase."], "values": {"formation_energy_eV_per_atom": -0.476, "energy_above_hull_meV_per_atom": 0, "cohesive_energy_eV_per_atom": 2.65, "band_gap_eV": 0.0, "states_at_fermi_level_per_eV_per_atom": 0.24, "unenhanced_sommerfeld_coefficient_mJ_per_K2_per_mol_of_atoms": 0.56, "density_g_per_cm3": 4.4, "volume_Å3_per_atom": 27.94, "magnetic_order": "none", "formation_energy_with_spin_orbit_eV_per_atom": -0.479, "band_gap_with_spin_orbit_eV": 0.0, "states_at_fermi_level_with_spin_orbit_per_eV_per_atom": 0.23, "dimensions_of_bonding": 3, "is_polar": true, "nearest_neighbours_Å": {"In–Sn": 2.84, "Mg–In": 2.92, "Sr–Sn": 3.6}, "neighbours": {"Sr": "4 Sn at 3.60 Å, 4 In at 3.63 Å and 8 Mg (4 at 3.91 and 4 at 3.96 Å)", "Mg": "2 In at 2.92 Å, 2 Sn at 2.93 Å, 4 Mg at 3.33 Å and 4 Sr (2 at 3.91 and 2 at 3.96 Å) [distorted cuboctahedron]", "In": "1 Sn at 2.84 Å, 4 Mg at 2.92 Å and 4 Sr at 3.63 Å", "Sn": "1 In at 2.84 Å, 4 Mg at 2.93 Å and 4 Sr at 3.60 Å"}, "lowest_mixture_of_other_formulas": [{"formula": "SrMgSn", "space_group": "Pnma", "share_of_atoms": 0.429, "formation_energy_eV_per_atom": -0.667, "structure_is_from": "the Materials Project"}, {"formula": "SrMgIn3", "space_group": "I-4m2", "share_of_atoms": 0.286, "formation_energy_eV_per_atom": -0.444, "structure_is_from": "the Materials Project"}, {"formula": "Mg2Sn", "space_group": "Fm-3m", "share_of_atoms": 0.171, "formation_energy_eV_per_atom": -0.26, "structure_is_from": "the Materials Project"}, {"formula": "Mg3In", "space_group": "Pm-3m", "share_of_atoms": 0.114, "formation_energy_eV_per_atom": -0.111, "structure_is_from": "the Materials Project"}], "energy_above_that_mixture_meV_per_atom": -6}, "structure": {"cell": {"a": 4.709, "c": 12.603}, "sites": [["Sr", "2a", 0, 0, 0], ["Mg", "4b", 0, 0.5, 0.2474], ["In", "2a", 0, 0, 0.3843], ["Sn", "2a", 0, 0, 0.6094]], "relaxed_in": "r²SCAN", "before_relaxation": {"source": "a calculated one from the Open Quantum Materials Database", "space_group": "I4mm", "cell": {"a": 4.684, "c": 12.74}, "sites": [["Sr", "2a", 0, 0, 0], ["Mg", "4b", 0, 0.5, 0.249], ["In", "2a", 0, 0, 0.3865], ["Sn", "2a", 0, 0, 0.6109]]}}, "notes_on_the_results": {"notes": ["The formation energy is relative to fcc Sr (ferromagnetic in r²SCAN, unlike the real metal; the moments lower that metal by about 8 meV per Sr atom), hcp Mg, tetragonal In and grey Sn.", "No moments survive from a start with parallel spins."]}, "run_times": {"relaxation_and_ground_state": ["The learned potential PET-MAD, first guess at the structure, which DFT may not use (5 atoms): 14 s on 4 vCPUs (AMD EPYC).", "r²SCAN single point, 4 runs (5 atoms): from 5 s (243 k-points, light settings) to 15 s (800 k-points) on 4 vCPUs (AMD EPYC), summing to 41 s.", "r²SCAN relaxation (5 atoms, 256 k-points, 5 steps): 14 s on 4 vCPUs (AMD EPYC).", "r²SCAN single point with band energies (5 atoms, 400 k-points, bands at 153 k-points): 24 s on 4 vCPUs (AMD EPYC).", "r²SCAN single point with density of states (5 atoms, 147 k-points, 1,176-point k-mesh for the density of states): 15 s on 4 vCPUs (AMD EPYC).", "r²SCAN+SOC single point with density of states (5 atoms, 147 k-points, 1,176-point k-mesh for the density of states): 15 s on 16 vCPUs (AMD EPYC).", "Together these used 11 vCPU-minutes."]}}